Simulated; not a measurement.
{"formula": "SrAl2Sb2O7", "space_group": "R32", "property": "band gap", "method": {"name": "HSE06, without phonons or spin–orbit coupling, but for the values that name the coupling", "program": "dft"}, "notes": ["HSE06's band edges were sought on its k-mesh, at points where the ground state's bands lie at or near their edges, and where its own levels pointed to a narrower gap. So a place that symmetry doesn't fix is usually taken from those bands, and is only rough.", "The change that spin–orbit coupling makes to the gap is from HSE06 made self-consistent with it.", "Coordinates of k are in the reciprocal axes of the conventional cell."], "structure": {"cell": {"a": 5.36, "c": 23.355}, "sites": [["Sr", "3a", 0, 0, 0], ["Al", "6c", 0, 0, 0.4263], ["Sb", "6c", 0, 0, 0.2214], ["O", "3b", 0, 0, 0.5], ["O", "18f", -0.0002, 0.613, 0.0672]], "relaxed_in": "r²SCAN", "starting_structure": "a calculated one, made by putting other elements into a structure from the Materials Project or the Crystallography Open Database and relaxing it with the learned potential PET-OMat"}, "values": {"band_gap_eV": 4.38, "gap_type": "indirect", "valence_top_at": "Γ", "conduction_bottom_at": "near k = (0.33, 0.33, 0)", "least_direct_gap_eV": 4.7, "least_direct_gap_at": "near k = (0.33, 0.33, 0)", "band_gap_with_spin_orbit_eV": 4.37, "least_direct_gap_with_spin_orbit_eV": 4.69}, "ground_state": {"method": "r²SCAN", "program": "dft", "energy_above_hull_meV_per_atom": 25, "band_gap_eV": 3.73, "band_gap_with_spin_orbit_eV": 3.72, "magnetic_order": "none"}, "notes_on_the_results": {"on_the_method": {"known_error": "In our tests on crystals other than halides to which it gave 4 to 6 eV, HSE06 missed 14 measured band gaps by 0.4 eV on average, nearly always too narrow, and 28 edges of absorption by as much, either way."}}, "run_times": {"this_property": ["HSE06 single point with band energies, 2 runs (12 atoms): 12 s (25 k-points, bands at 1 k-point) and 18 s (36 k-points, bands at 2 k-points) on 16 vCPUs (AMD EPYC).", "HSE06+SOC single point with band energies (12 atoms, 25 k-points, bands at 1 k-point): 99 s on 16 vCPUs (AMD EPYC).", "Together these used 34 vCPU-minutes."]}}